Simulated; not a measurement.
{"formula": "Li2ZnGe", "space_group": "F-43m", "property": "relaxed structure and ground state", "method": {"name": "r²SCAN+rVV10", "program": "dft", "in_general": "The crystal is relaxed with density functional theory in a plane-wave PAW code, using r²SCAN+rVV10, with spin. That is r²SCAN, a meta-GGA functional, with the nonlocal rVV10 term for dispersion forces. DFT starts from a learned potential's guess (PET-MAD or PET-OMat) where that lies near the starting structure, and from the starting structure too where the guess goes far. A few collinear magnetic orders are tried wherever a moment survives, and the relaxation keeps the starting symmetry unless such an order lowers it. All this is at 0 K, for perfectly ordered crystals, without zero-point energy, spin–orbit coupling or a Hubbard U."}, "values": {"volume_Å3_per_atom": 14.02, "density_g_per_cm3": 4.5, "formation_energy_eV_per_atom": -0.357, "cohesive_energy_eV_per_atom": 2.6, "band_gap_eV": 0.28, "least_direct_gap_eV": 1.05, "magnetic_order": "none"}, "structure": {"cell": {"a": 6.076}, "sites": [["Li", "4a", 0, 0, 0], ["Li", "4c", 0.25, 0.25, 0.25], ["Zn", "4b", 0.5, 0.5, 0.5], ["Ge", "4d", 0.75, 0.75, 0.75]], "relaxed_in": "r²SCAN+rVV10", "starting_structure": "a measured one from the Crystallography Open Database", "before_relaxation": {"space_group": "F-43m", "cell": {"a": 6.114}, "sites": [["Li", "4a", 0, 0, 0], ["Li", "4c", 0.25, 0.25, 0.25], ["Zn", "4b", 0.5, 0.5, 0.5], ["Ge", "4d", 0.75, 0.75, 0.75]]}}, "measured": ["Measured at an unlisted temperature: a = 6.114 Å (Solid State Sciences 8, 208, 2006; COD 1528672). The relaxed volume is 1.9% smaller."], "notes_on_the_results": {"notes": ["Relaxed Li₂ZnGe: space group F-43m, 4 atoms in the primitive cell, 14.02 Å³ per atom, 4.50 g/cm³", "Neighbours: Li1 has 4 Ge at 2.63 Å, 4 Li at 2.63 Å and 6 Zn at 3.04 Å. Li2 has 4 Li at 2.63 Å, 4 Zn at 2.63 Å and 6 Ge at 3.04 Å. Zn has 10 Li (4 at 2.63 and 6 at 3.04 Å) and 4 Ge at 2.63 Å. Ge has 10 Li (4 at 2.63 and 6 at 3.04 Å) and 4 Zn at 2.63 Å.", "Formation energy: −0.357 eV per atom, from bcc Li (space group Im-3m), hcp Zn (space group P6_3/mmc) and Ge (space group Fd-3m).", "Magnetism: no moments survive from a start with parallel spins.", "Band gap (r²SCAN+rVV10): 0.28 eV, indirect, from Γ to X. The least direct gap is 1.05 eV, at Γ."]}, "run_times": {"this_calculation": ["r²SCAN+rVV10 single point, 5 runs (4 atoms): from 2 s (6×6×6 k-mesh, light settings) to 3 s (6×6×6 k-mesh, spin-polarised, light settings) on 4 vCPUs (AMD EPYC), summing to 14 s.", "r²SCAN+rVV10 relaxation (4 atoms, 7×7×7 k-mesh, 2 steps): 3 s on 4 vCPUs (AMD EPYC).", "r²SCAN+rVV10 single point with band energies, 2 runs (4 atoms, 7×7×7 k-mesh): 3 s (bands at 12 k-points) and 4 s (bands at 84 k-points) on 4 vCPUs (AMD EPYC).", "Together these used 96 vCPU-seconds."]}}